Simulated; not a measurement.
{"formula": "Sr3MgRh3", "space_group": "Cmcm", "property": "orbital make-up of the electronic states", "method": {"name": "r²SCAN, with Löwdin's projections of the states", "program": "our DFT code", "known_error": "In our tests on 61 crystals, our DFT code and VASP agreed within 0.05 eV on a centre and 1 point on a share nine times in ten, but another choice of orbitals often changes a share by 10 to 60% of itself, and typically moves a centre by 0.1 eV, or by 0.3 for an early metal's d and 0.7 for a metal's p."}, "notes": ["Our DFT code projects the states on free atoms' orbitals, made orthogonal by Löwdin's method, and our own script averages over energy, so counts and shares are approximate.", "A shell's centre is the mean energy of the middle 80% of its filled states, over all its element's atoms, and its marks are the means around their 10% and 90% points. Its count includes its share of the bonds, so a formally empty shell has one too.", "Energies are from the Fermi level, and states are counted down to −12 eV. A shell may have gaps between its marks, so its centre is a mean and needn't be a level. Weight in a distant band can pull a mark far out, and the centre too.", "Densities of states are of both spins, and are converged to about 5%, except beside narrow peaks and in dips. Those at the Fermi level are averaged over about 0.1 eV, so beside a steep edge they take in its tail.", "The rest of the states lies in shells that aren't named, such as most elements' outer s, or in no orbital, as between the atoms. Most metals' empty p shells aren't projected on, so their neighbours' counts and shares take in part of that weight.", "The empty d shell of Sr is projected on for the shares, and not for the counts.", "The d shell of Sr is wide enough to take in part of the neighbours' states, so its weight at the Fermi level can be too high."], "structure": {"cell": {"a": 4.423, "b": 11.119, "c": 14.041}, "sites": [["Sr", "4c", 0, 0.0021, 0.25], ["Sr", "8f", 0, 0.2831, 0.1085], ["Mg", "4a", 0, 0, 0], ["Rh", "4c", 0, 0.6892, 0.25], ["Rh", "8f", 0, 0.4293, 0.5895]], "relaxed_in": "r²SCAN", "starting_structure": "a calculated one from the Alexandria database"}, "values": {"filled_shells": {"Rh 4d": {"electrons_per_atom": 8.9, "centre_eV": -1.68, "lower_mark_eV": -2.8, "upper_mark_eV": -0.5}}, "states_at_the_fermi_level_per_eV_per_atom": 0.39, "mean_states_per_eV_per_atom_in_ranges_from_the_fermi_level": {"−1.5 to 0 eV": 1.36, "−0.3 to 0 eV": 0.69, "0 to 0.3 eV": 0.37, "0 to 1.5 eV": 0.48}, "shares_at_the_fermi_level_percent": {"Rh 4d": 58, "Sr 4d": 20, "the rest": 22}, "states_at_the_fermi_level_per_eV_per_atom_of_its_element": {"Sr 4d": 0.18, "Rh 4d": 0.52}}, "ground_state": {"method": "r²SCAN", "program": "our DFT code", "energy_above_hull_meV_per_atom": 0, "magnetic_order": "none"}, "notes_on_the_results": {"notes": ["Within 1.5 eV of the Fermi level the density of states, per eV and atom and averaged over about 0.1 eV, is highest (2.81) at −1.35 eV. It stays above half of that from −2.03 to −1.07 eV, which reaches beyond those 1.5 eV. Within 1.5 eV of the Fermi level it is lowest (0.37) at +0.15 eV."]}, "run_times": {"this_property": ["Our DFT code, r²SCAN single point with density of states, 2 runs (14 atoms, 243 k-points, 1,280-point k-mesh for the density of states): 59 to 62 s each on 16 vCPUs (AMD EPYC).", "Of these, the runs added for the analysis of the shells (methods run: r²SCAN) used 17 vCPU-minutes.", "Of these, the runs added for the analysis of the Fermi level (methods run: r²SCAN) used 16 vCPU-minutes.", "A calculation may also rest on runs that weren't added for it."]}}